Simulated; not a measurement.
{"title": "Infrared bands of the groups that end Ge(100)-(2×1), with one OH and one H on each dimer, and every OH on the same side of the row", "sort": "a face's ending", "surface": "Ge(100)-(2×1), with one OH and one H on each dimer, and every OH on the same side of the row", "series": [{"series": "faces that are ended with OH", "what_changes": "the surface", "here": "Ge(100)-(2×1), with one OH and one H on each dimer, and every OH on the same side of the row"}], "method": {"structures": "The slab was cut from the bulk crystal, with 7 atomic layers and an H-capped back. The lowest 2 layers and their H are held. The best arrangements from annealing with the learned potential PET-MAD-S were at most 0.01 eV lower in DFT. r²SCAN+rVV10 in our DFT code relaxed the slab. The periodic cell is 11.31 by 11.31 Å at 90°, with about 10 Å of vacuum along z. For this record each method relaxed all but the 32 held atoms again, in that same cell, by our quasi-Newton optimiser on VASP's forces, to 0.015 eV/Å unless a doubt says otherwise.", "dft": "Plane-wave PAW DFT in VASP 6.6.1, with a cutoff of 520 eV, a 2×2 mesh of k-points shifted from Γ by 0.5 and 0.5 of a step, Gaussian smearing of 0.01 eV, a dipole correction, and no spin unless a note says so. The slab's Ge has no semicore shells, but for some or all of the atoms that move. A value is r²SCAN+rVV10's unless it names another method.", "vibrations": "Each method's force constants are from central differences of its forces, at ±0.03 Å, or ±0.015 Å for an H on C, N, O, F or another H. Only the atoms whose positions are listed move: the top's ending groups, and usually the atoms that hold them. The others are held in place, and atoms that a translation of the slab relates share their constants.", "bands": "A band gathers nearby modes with one assignment, and gives their summed intensity and their mean wavenumber, weighted by the intensities of r²SCAN+rVV10's modes. Another method's modes, and those with every moving H replaced by D, are matched by overlap, and left out where that is poor. Modes under 300 cm⁻¹ aren't given, nor the slab's own, nor most that are dark because like groups move out of phase. A band's coupling is the kinetic energy that the held neighbours would have as free masses, as a share of its own. It's stated from 4%, where the band is less sure, and the band is left out from 8%, or from 30% for a ligand's own motion. Some that are given still lie among the slab's own phonons, and would mix with them.", "assignments": "Our code makes the assignments, by each bond's share of the potential energy and the bends' kinetic energies. Shares are rough for bends, and for bonds in a ring or a bridge, so a name with a share under half is unsure too. “On” lists a group's bonded neighbours, and a dash says nothing of a bond's order. A force constant is the Cartesian one between the bond's two atoms, along the bond, and not a valence one.", "intensities": "An intensity is the usual double-harmonic one, per mole of cells, for only the named directions of the field. The normal one is from the slope of the whole cell's dipole, so it includes the slab's screening, and is that for a field in the vacuum. That slope is found from the forces in fields of ±0.1 V/Å. The in-plane one sums both directions, from PBEsol's Born charges by perturbation theory, with no dipole correction. These are rough on so few k-points, and what their sum misses zero by is taken off the slab's own heavy atoms. ", "anharmonicity": "“With anharmonicity” is an estimate for stretches of H, which takes each bond as a Morse oscillator whose exponent is from DFT's forces at ±0.06 Å, with one exponent for all of a carbon's H. It's rough for hydrogen-bonded groups."}, "known_errors": ["Against 31 measured bands of groups on semiconductors, r²SCAN+rVV10's wavenumbers (with anharmonicity for stretches of H, and otherwise harmonic) are a median 0.6% off, or 12 cm⁻¹, with 12 too high. 30 are within 6%, and the worst is 7% off. Of 23 differences of 20 cm⁻¹ or more between like bands, 23 have the right sign, and their median error is 30%. That passed our marks, which were a median of 2.5%, nine in ten within 6%, four signs in five, and differences to 50%.", "Intensities weren't checked on surfaces. In 21 measured bands of 8 small gases, r²SCAN+rVV10's are a median 18% off, and lie between 0.7 and 1.6 times the measured ones, which are themselves unsure by 10 to 20%.", "On 10 structures, letting one more shell of atoms move moved the bands above 1200 cm⁻¹ by a median of under 0.1% (at most 0.9%), and moved or split the lower ones by a median 0.7% (at most 7.4%). The former's intensities of over 10 km/mol changed by a median of under 1% (at most 87%).", "On 10 structures, a cutoff of 800 eV with finer grids (or on a metal a finer k-mesh and semicore shells) moved the bands above 1200 cm⁻¹ by a median 0.4% (at most 0.9%), and moved or split the lower ones by a median 0.2% (at most 2.1%). The former's intensities of over 10 km/mol changed by a median 3% (at most 25%).", "Wavenumbers are unscaled, and are for this one structure at rest, with its periodic images moving in phase. Overtones, Fermi resonances, line widths, temperature, other conformers and sites, and coupling to groups that are held are all left out."], "on_this_surface": {"moving_atoms": "Ge₈H₈O₄", "modes_given": "24 of 60", "bands": [{"assignment": "O–H stretch of OH on Ge", "at": "O73 O75 O81 O83", "modes": 4, "harmonic_per_cm": {"r²SCAN+rVV10": 3758, "rev-vdW-DF2": 3622, "PBEsol": 3652}, "range_per_cm": [3754, 3763], "with_anharmonicity_per_cm": 3570, "harmonic_with_D_per_cm": 2735, "normal_intensity_km_per_mol": {"r²SCAN+rVV10": 65, "rev-vdW-DF2": 60, "PBEsol": 66}, "in_plane_intensity_km_per_mol": {"PBEsol": 190}, "bond_Å": {"r²SCAN+rVV10": 0.965, "rev-vdW-DF2": 0.976, "PBEsol": 0.976}, "force_constant_eV_per_Å2": 48.8}, {"assignment": "Ge–H stretch of GeH on three Ge", "at": "Ge51 Ge52 Ge53 Ge54", "modes": 4, "harmonic_per_cm": {"r²SCAN+rVV10": 2072, "rev-vdW-DF2": 1979, "PBEsol": 2009}, "range_per_cm": [2065, 2072], "with_anharmonicity_per_cm": 1991, "harmonic_with_D_per_cm": 1475, "normal_intensity_km_per_mol": {"r²SCAN+rVV10": 84, "rev-vdW-DF2": 79, "PBEsol": 70}, "in_plane_intensity_km_per_mol": {"PBEsol": 150}, "bond_Å": {"r²SCAN+rVV10": 1.54, "rev-vdW-DF2": 1.555, "PBEsol": 1.548}, "force_constant_eV_per_Å2": 15.2}, {"assignment": "bend of OH on Ge", "at": "O73 O75 O81 O83", "modes": 4, "harmonic_per_cm": {"r²SCAN+rVV10": 953, "rev-vdW-DF2": 922, "PBEsol": 922}, "range_per_cm": [928, 954], "harmonic_with_D_per_cm": 706, "normal_intensity_km_per_mol": {"r²SCAN+rVV10": 140, "rev-vdW-DF2": 120, "PBEsol": 130}, "in_plane_intensity_km_per_mol": {"PBEsol": 990}}, {"assignment": "Ge–O stretch of OH on Ge", "at": "O73 O75 O81 O83", "modes": 4, "harmonic_per_cm": {"r²SCAN+rVV10": 657, "rev-vdW-DF2": 618, "PBEsol": 637}, "range_per_cm": [639, 657], "harmonic_with_D_per_cm": 644, "normal_intensity_km_per_mol": {"r²SCAN+rVV10": 100, "rev-vdW-DF2": 89, "PBEsol": 94}, "in_plane_intensity_km_per_mol": {"PBEsol": 120}, "bond_Å": {"r²SCAN+rVV10": 1.806, "rev-vdW-DF2": 1.823, "PBEsol": 1.807}, "force_constant_eV_per_Å2": 18.7}, {"assignment": "bend of GeH on three Ge", "at": "Ge51 Ge52 Ge53 Ge54", "modes": 8, "harmonic_per_cm": {"r²SCAN+rVV10": 549, "rev-vdW-DF2": 510, "PBEsol": 519}, "range_per_cm": [528, 561], "harmonic_with_D_per_cm": 392, "normal_intensity_km_per_mol": {"r²SCAN+rVV10": 3.3, "rev-vdW-DF2": 3.6, "PBEsol": 2.7}, "in_plane_intensity_km_per_mol": {"PBEsol": 4300}}], "agreement": "rev-vdW-DF2's wavenumbers lie a mean 4.9% below r²SCAN+rVV10's, and it agrees on the order of 1 of 1 pair of bands 20 to 200 cm⁻¹ apart. PBEsol's wavenumbers lie a mean 3.5% below r²SCAN+rVV10's, and it agrees on the order of 1 of 1 pair of bands 20 to 200 cm⁻¹ apart.", "positions_Å": "Ge49 6.19 5.12 14.03; Ge50 9.04 7.96 14.02; Ge51 5.15 0.51 14.06; Ge52 7.97 3.34 14.06; Ge53 10.80 6.17 14.06; Ge54 13.63 8.99 14.06; Ge55 11.85 10.77 14.03; Ge56 3.38 2.30 14.02; O73 5.78 5.68 15.69; H74 5.13 5.09 16.10; O75 8.68 8.59 15.68; H76 8.09 7.99 16.16; H77 5.51 0.15 15.51; H78 8.34 2.97 15.51; H79 11.17 5.81 15.51; H80 13.99 8.63 15.51; O81 11.43 11.34 15.69; H82 10.79 10.74 16.10; O83 3.02 2.93 15.68; H84 2.44 2.33 16.16"}, "notes": ["One torsion of OH on Ge on this surface is left out, for its numerical noise."], "run_times": ["r²SCAN+rVV10 relaxation in VASP, after a rough warm-up in PBEsol (84 atoms): 1,301 s on 32 vCPUs (Intel Xeon).", "r²SCAN+rVV10 force constants and dipole derivatives by finite differences in VASP, after a rough warm-up in PBEsol, 3 runs (84 atoms): 4,431 to 9,945 s each on 32 vCPUs (AMD EPYC).", "r²SCAN+rVV10 forces in two fields along the normal in VASP, after a rough warm-up in PBEsol (84 atoms): 1,043 s on 32 vCPUs (AMD EPYC).", "rev-vdW-DF2 relaxation in VASP, after a rough warm-up in PBEsol (84 atoms): 1,220 s on 16 vCPUs (Intel Xeon).", "rev-vdW-DF2 force constants and dipole derivatives by finite differences in VASP, after a rough warm-up in PBEsol, 2 runs (84 atoms): 4,771 to 8,193 s each on 16 vCPUs (AMD EPYC, Intel Xeon).", "rev-vdW-DF2 forces in two fields along the normal in VASP, after a rough warm-up in PBEsol (84 atoms): 1,108 s on 16 vCPUs (AMD EPYC).", "PBEsol relaxation in VASP, after a rough warm-up in PBEsol (84 atoms): 769 s on 16 vCPUs (AMD EPYC).", "PBEsol force constants and dipole derivatives by finite differences in VASP, after a rough warm-up in PBEsol, 2 runs (84 atoms): 2,699 to 5,667 s each on 16 vCPUs (AMD EPYC, Intel Xeon).", "PBEsol Born charges by perturbation theory in VASP, after a rough warm-up in PBEsol (84 atoms): 5,013 s on 16 vCPUs (AMD EPYC).", "PBEsol forces in two fields along the normal in VASP, after a rough warm-up in PBEsol (84 atoms): 413 s on 16 vCPUs (AMD EPYC)."]}